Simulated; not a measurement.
{"material": "amorphous SiO₂/largely crystalline HfO₂ with an oxide layer of Ho", "family": "dipole layers between amorphous silica and largely crystalline hafnia", "design": {"dopant": "Ho", "codopant": null, "share": 50}, "added_cations_1e14_per_cm2": {"Ho": 7.26}, "method": "Learned potentials made this structure. NEP89 quenched the two films, and PET-MAD relaxed them, and then, with every mass set to 25 u, melted the middle of the stack at 5000 K, held it at 3200 K for 4.5 ps, cooled it to 1400 K in 9 ps and then to 100 K, and relaxed it. r²SCAN in our DFT code at 500 eV (PAW, Γ point, dipole correction) then relaxed it for up to 12 steps, towards 0.12 eV/Å. Atoms tagged 0 stayed where the potentials put them, and those tagged 2 moved as one body. The undoped stacks' and crystalline oxides' values were calculated beforehand in our DFT code, with the same PAW files. A threshold shift is the vacuum step of a blank, which is the same stack with a layer of HfO₂, less this stack's. The learned potential is poor for open 4f shells, so it melted Y in place of Ho, and only the DFT relaxation tells the two apart. There Ho is trivalent, with its 4f electrons held in the core, so their levels are left out of the gap.", "check_against_measurements": "This method missed its check: for six elements, differences between mean shifts were 0.32 V off, where 0.25 was allowed and predicting no change gives 0.44. That supports a large change's direction, and not its size. The other quantities are unchecked. No measured shift was compared for Ho.", "limits": "There is no silicon channel, gate metal or fixed charge, and the layer was put at the interface by hand. The potentials have no explicit long-range electrostatics. PET-MAD's energies favour large dipoles more than r²SCAN's do, so it probably exaggerates differences between layers. The slab's free faces can set its gap. The melt's height is fixed by an assumed volume for each oxide, which the added thickness mostly repeats.", "note": "This is one small glass. Its step scatters from glass to glass by 0.6 to 1.2 V, depending on the layer, so only the mean of many is a prediction. A state's shares are as our DFT code divides it among the atoms, and another division would give other shares.", "caution": "Some of these results are doubtful; see the notes after them.", "zero_of_the_shifts": "The blank only adds HfO₂ to HfO₂, which should shift nothing, yet its vacuum step lies 0.26 ± 0.05 V from that of the stack with no layer, for an unknown cause. So the zero of these shifts is unsure by about that much, and those from the blank were mostly more negative than the measured ones.", "threshold_shift_of_all_cells_V": {"mean": -0.288, "standard_error": 0.065, "cells": 128, "mean_from_the_stack_with_no_layer": -0.023}, "r2SCAN": {"vacuum_step_hafnia_less_silica_eV": 0.013, "slab_gap_eV": 2.744, "highest_filled_state_shares": {"O": 0.95, "Si": 0.0, "Hf": 0.05, "Ho": 0.0}, "lowest_empty_state_shares": {"O": 0.47, "Si": 0.5, "Hf": 0.0, "Ho": 0.03}, "threshold_shift_V": -1.868, "largest_force_left_eV_per_angstrom": 0.117, "dopants": {"Ho": {"effective_coordination_number": 4.62, "oxygen_bond_angstrom": 2.205, "share_of_its_oxygens_on_Si": 0.64, "share_of_its_oxygens_on_Hf": 0.36}}, "Si_O_Si_bridges": 39, "oxygens_on_one_Si": 17, "O_O_bonds": 0}, "structure_from_the_learned_potentials": {"cell_angstrom": [10.5, 10.5, 29.0], "elements": "O O O O O O O O O O Si O O Si O Si O Si Si Si O O Si O Si Si O O O O O O O O O Si Si Si Si O O O O Si Si Si Si O O O O O O Si O Si Si Si O Si Si O O O Si O O O O O O O Hf O O Hf O O O Hf Hf O Hf O Hf Hf Hf Hf O Hf O O Hf O O O Hf Hf Hf O O O O O O O O O O O O Hf Hf O Hf Hf O O O Hf O O Hf O O O O O Hf O O O O O O Hf O O Hf O O O O Hf Ho Ho O Ho Ho Ho O Ho O O Ho O Ho O O O O O O O", "tags": "00000010100110011001011100111000000101111111001101010010101110101011111111121122221111221121212211222221111222121122121111112121212212212211222211111111111111111111", "positions_angstrom": [[5.554, 1.892, 6.134], [6.562, 4.452, 5.626], [10.26, 9.547, 7.572], [0.335, 1.472, 8.69], [4.855, 10.169, 7.499], [3.696, 0.195, 5.158], [8.388, 5.59, 12.074], [0.95, 10.071, 5.245], [10.492, 9.264, 14.998], [6.982, 8.707, 7.6], [5.445, 3.518, 6.429], [3.856, 7.897, 13.681], [3.865, 1.118, 12.071], [2.313, 3.588, 6.062], [0.058, 5.784, 7.837], [3.45, 7.376, 9.499], [2.949, 5.754, 12.454], [0.138, 5.9, 6.223], [1.889, 1.726, 8.294], [4.739, 8.65, 14.925], [4.656, 7.613, 8.404], [1.91, 7.257, 8.873], [4.236, 6.318, 13.274], [7.679, 3.508, 9.613], [2.177, 0.62, 5.618], [10.296, 10.442, 8.9], [5.648, 6.338, 12.46], [10.13, 2.958, 14.308], [6.54, 3.954, 11.961], [8.821, 9.131, 5.541], [3.919, 3.954, 5.971], [5.776, 3.847, 8.018], [0.394, 7.495, 5.873], [2.238, 0.575, 7.227], [6.264, 9.827, 5.358], [3.857, 2.073, 10.78], [7.304, 8.705, 5.986], [0.979, 2.61, 15.111], [0.699, 6.234, 9.288], [9.994, 7.616, 12.889], [9.604, 9.998, 10.176], [6.518, 5.737, 10.02], [3.345, 8.462, 10.664], [2.81, 5.024, 10.984], [7.601, 5.665, 6.069], [6.919, 4.729, 8.822], [6.827, 2.76, 10.809], [7.69, 1.662, 11.546], [7.612, 5.646, 7.691], [3.787, 5.862, 10.019], [9.173, 5.46, 5.622], [8.714, 9.941, 13.178], [2.057, 3.175, 7.61], [10.387, 9.056, 6.029], [0.945, 9.805, 12.618], [5.102, 0.3, 6.015], [6.79, 5.58, 11.605], [5.566, 8.991, 8.364], [1.35, 5.059, 10.251], [10.174, 9.208, 13.389], [10.324, 10.411, 16.174], [7.103, 7.134, 5.532], [7.828, 7.857, 11.305], [1.957, 2.213, 5.196], [9.14, 7.027, 11.625], [1.336, 4.87, 5.712], [5.952, 9.584, 9.8], [6.559, 1.682, 18.176], [3.29, 3.522, 11.21], [10.058, 6.848, 10.271], [2.838, 1.542, 9.591], [5.385, 2.258, 10.253], [4.816, 2.937, 18.319], [8.226, 4.374, 20.111], [8.133, 6.94, 20.103], [1.262, 7.217, 22.309], [6.376, 6.811, 18.127], [6.565, 4.192, 18.119], [8.261, 5.851, 23.785], [10.012, 4.552, 23.414], [4.764, 1.968, 22.312], [4.764, 5.848, 23.782], [9.936, 5.593, 19.723], [8.223, 1.672, 20.199], [1.336, 2.888, 18.38], [8.068, 8.096, 18.342], [6.51, 9.8, 23.411], [6.514, 4.555, 23.412], [8.805, 0.422, 16.202], [6.509, 0.305, 19.648], [6.51, 8.328, 22.02], [1.125, 4.381, 19.761], [1.261, 1.966, 22.314], [1.328, 6.904, 20.099], [1.26, 8.657, 23.834], [8.26, 0.598, 23.789], [4.716, 8.216, 18.467], [10.119, 0.33, 19.667], [10.01, 9.802, 23.412], [3.013, 3.077, 22.028], [10.012, 3.078, 22.026], [8.259, 8.657, 23.832], [4.765, 3.408, 23.839], [6.302, 8.358, 14.604], [9.965, 7.116, 18.357], [4.769, 9.658, 19.937], [4.772, 6.939, 20.176], [4.758, 0.598, 23.784], [10.012, 8.327, 22.022], [3.012, 8.329, 22.022], [1.298, 1.676, 20.166], [8.261, 7.216, 22.307], [3.005, 5.487, 19.78], [8.426, 9.708, 19.575], [4.761, 7.216, 22.308], [3.013, 4.552, 23.414], [10.006, 1.896, 18.32], [1.262, 5.847, 23.783], [2.974, 1.656, 18.214], [6.456, 5.499, 19.737], [8.298, 7.484, 16.426], [1.148, 3.736, 16.36], [1.39, 8.034, 18.273], [3.16, 6.732, 18.212], [8.262, 3.409, 23.839], [4.792, 1.658, 20.11], [10.009, 5.799, 21.827], [7.997, 4.982, 15.123], [8.262, 1.965, 22.314], [4.763, 4.37, 19.922], [1.261, 3.406, 23.842], [3.004, 0.55, 21.828], [4.491, 5.573, 14.675], [3.012, 5.801, 21.828], [10.007, 0.55, 21.829], [2.996, 0.252, 19.69], [4.761, 8.656, 23.835], [6.509, 0.55, 21.828], [8.206, 2.994, 18.619], [1.212, 9.608, 19.875], [1.259, 0.597, 23.786], [6.513, 5.8, 21.824], [6.514, 3.079, 22.025], [3.01, 9.803, 23.412], [3.01, 9.638, 12.377], [4.383, 1.99, 14.594], [4.541, 3.193, 16.342], [6.517, 6.37, 15.843], [7.601, 9.956, 11.09], [7.338, 10.354, 14.866], [6.426, 9.372, 18.052], [8.115, 3.312, 13.748], [3.022, 4.181, 18.186], [6.628, 1.832, 14.351], [2.912, 5.28, 16.311], [0.867, 1.142, 15.883], [9.816, 5.866, 16.273], [9.55, 4.505, 17.974], [0.124, 9.684, 17.612], [1.295, 6.773, 16.486], [4.526, 7.865, 16.312], [3.014, 9.315, 18.139], [4.407, 10.212, 14.672], [2.363, 2.677, 14.313]]}, "structure_after_r2SCAN": {"cell_angstrom": [10.5, 10.5, 29.0], "elements": "O O O O O O O O O O Si O O Si O Si O Si Si Si O O Si O Si Si O O O O O O O O O Si Si Si Si O O O O Si Si Si Si O O O O O O Si O Si Si Si O Si Si O O O Si O O O O O O O Hf O O Hf O O O Hf Hf O Hf O Hf Hf Hf Hf O Hf O O Hf O O O Hf Hf Hf O O O O O O O O O O O O Hf Hf O Hf Hf O O O Hf O O Hf O O O O O Hf O O O O O O Hf O O Hf O O O O Hf Ho Ho O Ho Ho Ho O Ho O O Ho O Ho O O O O O O O", "tags": "00000010100110011001011100111000000101111111001101010010101110101011111111121122221111221121212211222221111222121122121111112121212212212211222211111111111111111111", "positions_angstrom": [[5.554, 1.892, 6.134], [6.562, 4.452, 5.626], [10.26, 9.547, 7.572], [0.335, 1.472, 8.69], [4.855, 10.169, 7.499], [3.696, 0.195, 5.158], [8.293, 5.533, 12.003], [0.95, 10.071, 5.245], [10.494, 8.977, 14.891], [6.982, 8.707, 7.6], [5.445, 3.518, 6.429], [3.706, 7.635, 13.593], [3.872, 0.948, 12.0], [2.313, 3.588, 6.062], [0.058, 5.784, 7.837], [3.473, 7.309, 9.506], [2.837, 5.545, 12.344], [0.138, 5.9, 6.223], [1.889, 1.726, 8.294], [4.6, 8.37, 14.819], [4.656, 7.613, 8.404], [1.93, 7.193, 8.895], [4.096, 6.068, 13.212], [7.689, 3.484, 9.572], [2.177, 0.62, 5.618], [10.296, 10.442, 8.9], [5.552, 6.14, 12.462], [9.99, 2.473, 14.206], [6.491, 3.793, 11.91], [8.821, 9.131, 5.541], [3.919, 3.954, 5.971], [5.776, 3.847, 8.018], [0.394, 7.495, 5.873], [2.238, 0.575, 7.227], [6.264, 9.827, 5.358], [3.912, 1.913, 10.717], [7.304, 8.705, 5.986], [0.865, 2.19, 14.987], [0.73, 6.148, 9.275], [9.944, 7.449, 12.81], [9.52, 10.032, 10.135], [6.454, 5.671, 10.031], [3.381, 8.355, 10.701], [2.824, 4.864, 10.86], [7.601, 5.665, 6.069], [6.919, 4.729, 8.822], [6.855, 2.664, 10.727], [7.768, 1.63, 11.502], [7.612, 5.646, 7.691], [3.799, 5.771, 9.956], [9.173, 5.46, 5.622], [8.662, 9.758, 13.164], [2.057, 3.175, 7.61], [10.387, 9.056, 6.029], [0.869, 9.655, 12.509], [5.102, 0.3, 6.015], [6.708, 5.416, 11.609], [5.566, 8.991, 8.364], [1.381, 4.881, 10.105], [10.132, 9.016, 13.306], [10.27, 10.028, 16.123], [7.103, 7.134, 5.532], [7.871, 7.846, 11.14], [1.957, 2.213, 5.196], [9.087, 6.921, 11.536], [1.336, 4.87, 5.712], [5.939, 9.582, 9.796], [6.421, 1.076, 17.943], [3.406, 3.4, 11.098], [10.078, 6.694, 10.256], [2.856, 1.446, 9.549], [5.448, 2.067, 10.184], [4.692, 2.37, 18.153], [8.108, 3.761, 19.929], [7.991, 6.332, 19.896], [1.135, 6.594, 22.107], [6.265, 6.22, 17.864], [6.43, 3.582, 17.961], [8.135, 5.228, 23.582], [9.885, 3.929, 23.211], [4.637, 1.344, 22.11], [4.637, 5.225, 23.579], [9.791, 4.981, 19.512], [8.066, 1.065, 19.992], [1.25, 2.265, 18.167], [7.952, 7.52, 18.178], [6.383, 9.177, 23.209], [6.388, 3.932, 23.21], [8.75, 0.029, 16.149], [6.389, -0.274, 19.451], [6.384, 7.705, 21.817], [0.963, 3.784, 19.514], [1.134, 1.343, 22.111], [1.22, 6.3, 19.881], [1.134, 8.034, 23.632], [8.133, -0.024, 23.586], [4.605, 7.645, 18.292], [10.015, -0.261, 19.492], [9.883, 9.179, 23.21], [2.886, 2.454, 21.825], [9.885, 2.455, 21.823], [8.132, 8.034, 23.629], [4.638, 2.785, 23.636], [6.166, 8.123, 14.465], [9.836, 6.543, 18.159], [4.656, 9.062, 19.759], [4.653, 6.328, 19.962], [4.632, -0.025, 23.581], [9.885, 7.704, 21.82], [2.885, 7.706, 21.819], [1.212, 1.08, 19.953], [8.134, 6.593, 22.104], [2.875, 4.897, 19.578], [8.329, 9.112, 19.382], [4.634, 6.593, 22.105], [2.886, 3.929, 23.212], [9.893, 1.367, 18.193], [1.136, 5.224, 23.58], [2.891, 1.049, 18.007], [6.332, 4.903, 19.53], [8.218, 7.053, 16.215], [1.014, 3.337, 16.195], [1.271, 7.45, 18.086], [3.064, 6.134, 17.981], [8.136, 2.786, 23.636], [4.679, 1.064, 19.91], [9.882, 5.176, 21.624], [7.848, 4.586, 14.905], [8.135, 1.342, 22.111], [4.634, 3.772, 19.738], [1.134, 2.782, 23.639], [2.877, -0.073, 21.625], [4.332, 5.242, 14.564], [2.885, 5.178, 21.625], [9.881, -0.074, 21.626], [2.878, -0.348, 19.507], [4.634, 8.033, 23.633], [6.382, -0.073, 21.625], [8.07, 2.401, 18.424], [1.092, 9.008, 19.738], [1.132, -0.026, 23.584], [6.387, 5.177, 21.622], [6.388, 2.456, 21.822], [2.883, 9.18, 23.21], [2.939, 9.492, 12.397], [4.288, 1.646, 14.418], [4.404, 2.774, 16.162], [6.429, 6.05, 15.59], [7.574, 9.909, 11.101], [7.27, 10.005, 14.843], [6.32, 8.793, 17.885], [8.009, 2.857, 13.628], [2.895, 3.582, 18.015], [6.527, 1.406, 14.221], [2.793, 4.754, 16.178], [0.801, 0.792, 15.901], [9.682, 5.356, 16.113], [9.314, 3.981, 17.738], [0.054, 9.2, 17.494], [1.162, 6.259, 16.3], [4.427, 7.525, 16.16], [2.882, 8.716, 17.992], [4.178, 9.914, 14.549], [2.226, 2.228, 14.148]]}, "notes_on_the_results": {"known_limit": "Where our DFT code holds a lanthanide's 4f shell in the core, it uses pslibrary's PAW files with an added f projector. That projector was set by agreement with VASP, so a repeat in VASP isn't wholly independent. "}, "run_times": ["melt and quench of 2 cells with the learned potential PET-MAD, 64 runs (164 atoms): 2,412 to 5,199 s each on 4 vCPUs (AMD EPYC, Intel Xeon).", "r²SCAN relaxation in our DFT code, 128 runs (164 atoms): 117 to 1,041 s each on 16 vCPUs (AMD EPYC, Intel Xeon).", "HSE06 single point in our DFT code, 4 runs (164 atoms): 493 to 879 s each on 16 vCPUs (AMD EPYC, Intel Xeon)."]}